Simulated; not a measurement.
{"property": "capture of carriers at a defect's level", "host": "β-Ga₂O₃", "formula": "Ga2O3", "space_group": "C2/m", "defect": "vanadium (V, which isn't a vacancy) on a site of Ga", "symbol": "V_Ga", "level": "(+2/+1)", "lies_on": "site 2 of Ga's 2 kinds (6 O at a mean 2.00 Å in the crystal)", "method": "Every value is calculated by DFT, and not measured, in our plane-wave PAW DFT code. Each is under its method's name: the screened hybrid HSE06; DD-r²SCAN, which is r²SCAN with a share of 1/ε∞ = 0.265 of unscreened exact exchange; the middle-range hybrid HISS; or plain r²SCAN, whose gap is too narrow. The cell has 170 sites, on r²SCAN's lattice, with one mean-value k-point and smooth cutoffs centred on 510 eV (HSE06 and HISS) and 540 eV (DD-r²SCAN and r²SCAN). Each charge's start came from a search of many sites, shapes and spins in r²SCAN and HSE06. HSE06 relaxed those starts. To find two states that a downhill path joins, one charge's structure is then given the other charge and relaxed. Each method relaxed both states at those spins, and followed each along the line through the minima, with closed shells kept unpolarised. Lower electronic states were searched for at both minima's structures, and not at the other points. The points take a looser SCF tolerance than the default, which moved a test's energy by under 0.2 meV. Where the carrier leaves its orbital on the defect, the difference of the two curves is extended as a straight line. Levels have Kumagai and Oba's correction (Phys. Rev. B 89, 195205), and count from that method's own band edges. The ions beyond the cell are added, as a second vibration that a point charge displaces, to the relaxation energies, Huang–Rhys factors, light, barriers and cross-sections. Cross-sections follow Alkauskas, Yan and Van de Walle (Phys. Rev. B 90, 075202), on each method's anharmonic curves. All take HSE06's electron–phonon coupling with the bands within 26 meV of the edge, uncorrected for the cell's charge, and a point charge's Sommerfeld factor at HSE06's harmonic mean mass. That analysis is by our own code. There is no spin–orbit coupling, dispersion term, vibrational entropy or narrowing of the gap by vibrations.", "lab_check": {"result": "This kind missed most of the marks that were set before it was compared with measurements. Only its levels passed. The figures are HSE06's, mostly for Si, Ge and GaN, and no gate oxide or silicon nitride was checked.", "levels": "Passed in HSE06 and DD-r²SCAN, and missed in the other two. 55 of 57 were found, and missed by 0.13 eV on average (10% of the gap), and by up to 0.67. DD-r²SCAN's missed by 0.13, HISS's by 0.18 and r²SCAN's by 0.28. Differences within a host missed by 0.14 eV, which is 90% of their mean size, though those over 0.2 eV had the right sign in 93% of pairs. The only three in oxides (Ga₂O₃ and ZnO) were all about 0.4 eV too shallow (34 to 71% of their depth). HSE06's gaps of GaN and AlN are 8% too narrow, and the other hybrids' 5 to 16% too wide. Oxides' gaps may be further off.", "relaxation_energies": "Missed. 20 were too large by 0.17 eV on average (53% of the measured mean), as an offset and not a factor, and the other hybrids' were larger still. In GaN about 0.07 eV of that comes from how the measured ones are defined. Changes within a host were good to 28%, and those over 0.1 eV had the right sign in 96% of pairs. Ten phonon energies were 37% too low, largely as they leave out the ions beyond the cell.", "light": "Missed. All 16 energies were too low, by 0.45 eV on average (17%; DD-r²SCAN's missed by 12% and HISS's by 11%) and by up to 1.3 in ZnO, though changes over 0.2 eV within a host all had the right sign. Ten widths in GaN were within 11% on average, but their order was unreliable.", "cross_sections": "Missed badly. 30 of 44 got a value. The 16 that release under three times their relaxation energy were off by a median factor of 10, and by up to 10⁵. The other 14 were off by a median factor of about 6,000, and by up to 10¹⁰ or more, nearly all too low, as were all 7 at attractive centres.", "barriers": "Missed. The cross-sections' own had a value for only 11, which missed by 0.02 eV on average, or as much as their size. Of the 16 classical barriers on the curves, 8 were under 0.1 eV, and the rest were 0.12 to 2.3 eV. So a high barrier or a small cross-section here doesn't show that the real capture is slow."}, "known_error": "A random sample, of 69 levels of 25 defects, was repeated in HSE06 in a cell about twice as large, at one k-point. In gaps over 2 eV the levels moved by 0.3% of the gap on average, the relaxation energies by 1.5% of their mean and the barriers by 5% of theirs. In narrower gaps those were 1.3%, 7% and 27%, the last mostly in a few cases. Cross-sections typically moved under twofold, but at worst by over 10⁵ (in Ge). By the later, fuller set of those repeats, about one in nine distances between the minima, and one in seven Huang–Rhys factors, moved by 10% or more. Searching 26 crossings in all coordinates changed their barriers by about 20% of their mean, and lowered 5 by over 0.1 eV. In a small cell, VASP's HSE06 repeated 172 sums of the two relaxation energies to 0.3% of their mean in the wider gaps, and to 0.5% in the narrower. In one more it ended in another electronic state, and was 55% higher. A barrier that rests on an extended curve is rough. Searching 47 defects again, with three times the random moves, found a state that was over 0.1 eV lower at 5 of their 154 stable charges (3%), all in oxides.", "definitions": "Q is the mass-weighted distance along the straight line from the higher charge's minimum (x = 0) to the lower's (x = 1). A charge's relaxation energy is its energy at the other's structure above its own minimum. Its phonon energy is from the cell's curvature along Q about that minimum, and its Huang–Rhys factor counts the phonons in its relaxation. A barrier on the curves is the least classical energy at which the two states meet, with the carrier at its band's edge. Tunnelling or a crossing off the line can make a real activation energy far lower, and a repulsive centre's field adds to it. Marcus's is (released − λ)²/4λ, for the mean relaxation energy λ, where the two are within twofold. A capture is inverted if it releases more than the final charge's relaxation energy. Light's energies are vertical ones, between the level and that band's edge. They're given where they lie in the gap and both charges keep the carrier on the defect, and don't show that it glows. A width is at half height, for a Gaussian. It takes one vibration along the line for all those in the cell, and so is narrower than they would give wherever soft and stiff ones both take part. A cross-section is for direct capture by many phonons alone, into one final structure, and is the coefficient over √(3kT/m), with the density-of-states mass. It leaves out capture through excited or hydrogen-like states, other vibrations, Auger capture and light, so a real one can be far larger. The carrier is taken to be in its band, though many oxides trap holes by themselves. A host's atom between the sites, with an empty site beside it, has sometimes just swung aside by about 1 Å, with its bonds whole. A small v is a vacancy.", "notes_with_values_in_HSE06_unless_they_name_another_method": ["In this host HSE06 traps a hole with no defect, about 0.24 eV from its band's edge. So a defect binds one only by as much as its level is deeper than that.", "Some of these results are doubtful; see the notes after them."], "band_gap_eV": {"HSE06": 4.21, "DD-r²SCAN": 5.54, "HISS": 5.39, "r²SCAN": 3.02}, "level_above_valence_band_eV": {"HSE06": 1.02, "DD-r²SCAN": 1.38, "HISS": 1.11, "r²SCAN": 0.68}, "distance_between_the_minima_u½Å": {"HSE06": 2.83, "DD-r²SCAN": 3.01, "HISS": 3.23, "r²SCAN": 2.28}, "longest_move_of_an_atom_Å": {"HSE06": 0.15, "DD-r²SCAN": 0.16, "HISS": 0.18, "r²SCAN": 0.12}, "part_of_each_relaxation_energy_from_ions_beyond_the_cell_eV": 0.3, "states": [{"charge": 2, "net_spin_μB": 0, "structure_in_HSE06": "One V lies on a 6-fold site of Ga, with 6 O at 1.71 to 2.15 Å.", "relaxation_energy_eV": {"HSE06": 1.08, "DD-r²SCAN": 1.17, "HISS": 1.25, "r²SCAN": 0.89}, "phonon_energy_meV": {"HSE06": 32, "DD-r²SCAN": 32, "HISS": 32, "r²SCAN": 33}, "Huang_Rhys_factor": {"HSE06": 29.0, "DD-r²SCAN": 31.0, "HISS": 34.0, "r²SCAN": 22.0}}, {"charge": 1, "net_spin_μB": 1, "structure_in_HSE06": "One V lies on a 6-fold site of Ga, with 6 O at 1.86 to 2.07 Å.", "relaxation_energy_eV": {"HSE06": 1.25, "DD-r²SCAN": 1.36, "HISS": 1.45, "r²SCAN": 1.02}, "phonon_energy_meV": {"HSE06": 32, "DD-r²SCAN": 31, "HISS": 31, "r²SCAN": 34}, "Huang_Rhys_factor": {"HSE06": 34.0, "DD-r²SCAN": 37.0, "HISS": 41.0, "r²SCAN": 25.0}}], "electron_capture": {"reaction": "V_Ga(+2) + e⁻ → V_Ga(+1)", "centre": "attractive", "energy_released_eV": {"HSE06": 3.19, "DD-r²SCAN": 4.16, "HISS": 4.28, "r²SCAN": 2.34}, "barrier_rests_on_an_extended_curve_in": "DD-r²SCAN, HISS and r²SCAN", "Marcus's_barrier_eV": {"HSE06": 0.88, "DD-r²SCAN": 1.66, "HISS": 1.59, "r²SCAN": 0.5}, "emitted_light_eV": {"HSE06": 1.94, "DD-r²SCAN": 2.81, "HISS": 2.83, "r²SCAN": 1.32}, "its_width_at_0_K_eV": {"HSE06": 0.55, "DD-r²SCAN": 0.57, "HISS": 0.58, "r²SCAN": 0.53}, "absorbed_light_that_frees_the_carrier_eV": {"DD-r²SCAN": 5.34}, "doubts_on_the_cross_section": "The coupling along the line is very weak, as it is where symmetry forbids it, so other vibrations, or a band just past the edge, may carry the capture. With the coupling at V_Ga(+2) instead, HSE06 gives under 1e-24 cm². An attractive centre often captures much faster through its hydrogen-like states.", "direct_multiphonon_cross_section_at_300_K_cm²": {"HSE06": 3.9e-23, "DD-r²SCAN": "under 1e-24", "HISS": "under 1e-24", "r²SCAN": 7.5e-20}, "in_HSE06": {"coupling_eV_per_u½Å": 0.0031, "coupling_taken_at": "V_Ga(+1)", "Sommerfeld_factor_at_300_K": 15.0, "coefficient_at_300_K_cm³_per_s": 8.9e-16, "cross_section_cm²": {"150 K": 2.9e-24, "450 K": 5.6e-22}, "its_activation_energy_near_300_K_eV": 0.15}}, "hole_capture": {"reaction": "V_Ga(+1) + h⁺ → V_Ga(+2)", "centre": "repulsive", "energy_released_eV": {"HSE06": 1.02, "DD-r²SCAN": 1.38, "HISS": 1.11, "r²SCAN": 0.68}, "barrier_on_the_curves_eV": {"HSE06": 0.0, "DD-r²SCAN": 0.01, "HISS": 0.0, "r²SCAN": 0.01}, "Marcus's_barrier_eV": {"HSE06": 0.0, "DD-r²SCAN": 0.0, "HISS": 0.01, "r²SCAN": 0.02}, "emitted_light_eV": {"DD-r²SCAN": 0.2}, "absorbed_light_that_frees_the_carrier_eV": {"HSE06": 2.27, "DD-r²SCAN": 2.73, "HISS": 2.56, "r²SCAN": 1.7}, "doubts_on_the_cross_section": "The coupling along the line is very weak, as it is where symmetry forbids it, so other vibrations, or a band just past the edge, may carry the capture. A point charge overstates the repulsion of so heavy or weakly screened a carrier.", "direct_multiphonon_cross_section_at_300_K_cm²": {"HSE06": 1e-21, "DD-r²SCAN": 9.4e-22, "HISS": 1.1e-21, "r²SCAN": 4.3e-22}, "its_range_among_the_hybrids_in_decades": 0.1, "in_HSE06": {"coupling_eV_per_u½Å": 0.0014, "coupling_taken_at": "V_Ga(+2)", "Sommerfeld_factor_at_300_K": 1.4e-05, "coefficient_at_300_K_cm³_per_s": 6.3e-15, "cross_section_cm²": {"150 K": 4.1e-23, "450 K": 4.4e-21}, "its_activation_energy_near_300_K_eV": 0.1}}, "agreement_between_methods": {"the_level_lies": {"in the gap's lower half": "HSE06, DD-r²SCAN, HISS and r²SCAN"}, "the_lower_barrier_on_the_curves_is": {"the hole's": "HSE06, DD-r²SCAN, HISS and r²SCAN"}, "the_electron's_capture_is": {"inverted": "HSE06, DD-r²SCAN, HISS and r²SCAN"}, "the_hole's_capture_is": {"not inverted": "HSE06, HISS and r²SCAN", "inverted": "DD-r²SCAN"}, "range_of_λ_among_the_hybrids_as_percent_of_its_mean": 15}, "atoms_in_HSE06": {"orbital_that_takes_the_carrier": "By Löwdin's projections at x = 0.5 and one k-point, which can make like atoms differ, it has 78% on V1 (mostly d), 5% on O1 (mostly p) and 5% on O2 (mostly p), and 0% on the half of the atoms that is furthest from the defect.", "bonds_and_near_distances_that_change_most_Å_from_+2_to_+1": ["Ga2–O1 2.260 → 2.016", "O2–Ga1 2.256 → 2.015", "O2–V1 1.707 → 1.871", "O1–V1 1.706 → 1.871", "O8–Ga2 1.959 → 2.042", "Ga1–O7 1.958 → 2.041"], "columns": "atom | place at x = 0, in Å from the defect's middle | move to x = 1, in Å | moments at x = 0 and 1, in μB | Bader charges likewise", "nearest_atoms": ["V1 | 0.00 0.00 0.00 | -0.06 0.00 0.14 | 0.00 0.95 | 2.46 2.31", "O1 | 0.24 1.34 -1.03 | 0.00 0.12 0.04 | 0.00 0.01 | -1.08 -1.25", "O2 | 0.24 -1.34 -1.03 | 0.00 -0.12 0.04 | 0.00 0.01 | -1.08 -1.25", "O3 | -1.86 0.00 -0.14 | -0.04 0.00 0.01 | 0.00 -0.02 | -1.23 -1.26", "O4 | 1.75 0.00 0.72 | 0.03 0.00 0.06 | 0.00 -0.01 | -1.26 -1.31", "O5 | -0.22 -1.49 1.53 | -0.01 -0.02 0.02 | 0.00 0.01 | -1.32 -1.33", "O6 | -0.22 1.50 1.53 | -0.01 0.01 0.02 | 0.00 0.01 | -1.33 -1.33", "Ga1 | -0.08 -3.14 0.29 | 0.03 0.07 -0.10 | 0.00 0.01 | 2.05 2.05", "Ga2 | -0.09 3.14 0.30 | 0.03 -0.07 -0.11 | 0.00 0.01 | 2.04 2.05", "O8 | -0.22 4.58 1.62 | 0.01 -0.02 -0.04 | 0.00 0.00 | -1.35 -1.35"]}, "curves_in_HSE06": {"columns": "x | Q in u½Å | the cell's energy in eV above its own minimum, of V_Ga(+2) | of V_Ga(+1). Brackets mark a point that the curve leaves out, as one charge's electrons are changing their state there or before it, and a dash one that wasn't obtained.", "points": ["-1.37 | -3.88 | 2.640 | (5.891)", "-1.06 | -3.00 | 1.436 | 4.580", "-0.74 | -2.09 | 0.635 | 3.097", "-0.40 | -1.13 | 0.170 | 1.926", "0.00 | 0.00 | 0.000 | 0.950", "0.25 | 0.71 | 0.056 | 0.529", "0.50 | 1.42 | 0.214 | 0.234", "0.75 | 2.13 | 0.459 | 0.059", "1.00 | 2.83 | 0.785 | 0.000", "1.39 | 3.93 | 1.455 | 0.150", "1.76 | 5.00 | 2.350 | 0.629", "2.11 | 5.98 | 3.463 | 1.443", "2.44 | 6.91 | 4.891 | 2.656"]}, "host_crystal": {"primitive_cell_Å": ["0.0000 3.0398 0.0000", "-1.3888 0.0000 5.6410", "6.1283 -1.5199 0.0022"], "supercell_matrix": [[-2, -2, -1], [-4, 1, 0], [1, -1, -2]], "nearest_image_Å": 12.6, "means_over_directions_in_r²SCAN": {"optical_permittivity": 3.78, "static_permittivity": 11.0, "mean_longitudinal_optical_phonon_meV": 80}, "masses_of_one_band_and_valley_in_HSE06": {"electron": {"density_of_states": 0.27, "harmonic_mean": 0.27}, "hole": {"density_of_states": 3.7, "harmonic_mean": 3.6}}}, "notes_on_the_results": {"notes_with_values_in_HSE06_unless_they_name_another_method": ["This V_Ga(+2) lies 0.79 eV above the lowest that was found at that charge, which lies on site 1 of Ga's 2 kinds (4 O at a mean 1.84 Å in the crystal). The level between the two charges' lowest states, which needs a change of site, is at 1.80 eV from the valence band's edge."]}, "run_times": ["HSE06 relaxation and search for lower electronic states in our DFT code, 4 runs (170 atoms): 22 to 34 s each on one H100.", "HSE06 in our DFT code: both charges' relaxations, the points of both curves, and the searches for lower electronic states (170 atoms): 243 s on one H100.", "HSE06 relaxation of the perfect supercell, and band edges in the primitive cell, in our DFT code (170 atoms): 19 s on one H200.", "HSE06 electron–phonon couplings with the band edges in our DFT code (170 atoms): 191 s on one H100.", "DD-r²SCAN in our DFT code: both charges' relaxations, the points of both curves, and the searches for lower electronic states (170 atoms): 308 s on one H100.", "DD-r²SCAN relaxation of the perfect supercell, and band edges in the primitive cell, in our DFT code (170 atoms): 17 s on one H200.", "HISS in our DFT code: both charges' relaxations, the points of both curves, and the searches for lower electronic states (170 atoms): 298 s on one H100.", "HISS relaxation of the perfect supercell, and band edges in the primitive cell, in our DFT code (170 atoms): 51 s on one H200.", "r²SCAN in our DFT code: both charges' relaxations, the points of both curves, and the searches for lower electronic states (170 atoms): 1,154 s on 32 vCPUs (AMD EPYC 9755).", "r²SCAN relaxation of the perfect supercell, and band edges in the primitive cell, in our DFT code (170 atoms): 20 s on 32 vCPUs (AMD EPYC)."]}